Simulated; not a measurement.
{"formula": "Zr3SiO", "space_group": "Cmcm", "property": "Bader charges", "method": {"name": "r²SCAN, with Bader's analysis of the density", "program": "our DFT code", "known_error": "In our tests on over 100 crystals, our DFT code's and VASP's mean charges of an element differed by 0.01 e in the median, and by about 0.3 e at most, in perchlorates, where our DFT code's match a calculation with all the electrons."}, "notes": ["Sites are numbered by element in the order of the structure's list, and are given only where an element's atoms differ by 0.05 e or more.", "A Bader charge is not an oxidation state: in a salt it's usually smaller, and in an alloy it also counts how the atoms share the space.", "Our own script averages the atoms' charges, and gives any maximum of the density on a bond between two like atoms of a non-metal or metalloid to those atoms.", "Electrons between the atoms, as in an electride, count as an atom's unless the density has a maximum there."], "values": {"mean_charges_e": {"Zr": 1.17, "Si": -2.04, "O": -1.49}, "charges_of_unlike_sites_e": {"Zr1": 1.22, "Zr2": 1.15}, "mean_basin_volumes_Å3": {"Zr": 16.0, "Si": 23.6, "O": 11.0}}, "structure": {"cell": {"a": 3.508, "b": 11.071, "c": 8.498}, "sites": [["Zr", "4c", 0, 0.0593, 0.25], ["Zr", "8f", 0, 0.3618, 0.055], ["Si", "4c", 0, 0.7441, 0.25], ["O", "4a", 0, 0, 0]], "relaxed_in": "r²SCAN", "starting_structure": "a calculated one from the Open Quantum Materials Database"}, "ground_state": {"method": "r²SCAN", "program": "our DFT code", "energy_above_hull_meV_per_atom": 18, "magnetic_order": "none"}, "run_times": {"this_property": ["Our DFT code, r²SCAN single point with Bader charges (10 atoms, 576 k-points): 29 s on 4 vCPUs (AMD EPYC)."]}}